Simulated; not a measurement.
{"formula": "Ba3Pa2PuAs6", "space_group": "C2/m", "property": "orbital make-up of the electronic states", "method": {"name": "r²SCAN+rVV10, with Löwdin's projections of the states", "program": "our DFT code", "known_error": "In our tests on 61 crystals, our DFT code and VASP agreed within 0.05 eV on a centre and 1 point on a share nine times in ten, but another choice of orbitals often changes a share by 10 to 60% of itself, and typically moves a centre by 0.1 eV, or by 0.3 for an early metal's d and 0.7 for a metal's p."}, "notes": ["Our DFT code projects the states on free atoms' orbitals, made orthogonal by Löwdin's method, and our own script averages over energy, so counts and shares are approximate.", "A shell's centre is the mean energy of the middle 80% of its filled states, over all its element's atoms, and its marks are the means around their 10% and 90% points. Its count includes its share of the bonds, so a formally empty shell has one too.", "Energies are from the Fermi level, and states are counted down to −12 eV, or −17 for Ba 5p, Pa 6d, Pu 6d, As 4s and As 4p. A shell may have gaps between its marks, so its centre is a mean and needn't be a level. Weight in a distant band can pull a mark far out, and the centre too.", "In reality the 5f states of Pa and Pu are much changed by spin–orbit coupling and by correlation, which are left out, so their figures are only a rough guide.", "Densities of states are of both spins, and are converged to about 5%, except beside narrow peaks and in dips. Those at the Fermi level are averaged over about 0.1 eV, so beside a steep edge they take in its tail.", "The rest of the states lies in shells that aren't named, such as most elements' outer s, or in no orbital, as between the atoms. Most metals' empty p shells aren't projected on, so their neighbours' counts and shares take in part of that weight.", "The empty d shell of Ba is projected on for the shares, and not for the counts.", "The d shells of Ba, Pa and Pu are wide enough to take in part of the neighbours' states, so their weight in the filled states and at the Fermi level can be too high.", "These states are calculated without spin–orbit coupling, which would split Ba 5p.", "The remaining notes are on the crystal's structure and ground state.", "Few compounds of Pa have been made, so a missing competing phase is likelier than usual.", "A partly filled 5f shell has several states in r²SCAN, and a calculation can end in one that is up to 0.1 eV per atom above the lowest, with another gap and another ranking of the magnetic orders. In our tests, r²SCAN's volumes for metals with moments on plutonium ran from 6% too small to 10% too large.", "The ground state's moments on plutonium are the spins alone, without the orbital moments that spin–orbit coupling brings. The real moments on plutonium, and their order, may be quite different, and in many such metals they vanish.", "DFT can miss strong correlation in the 5f bands of protactinium and plutonium, so the real states at the Fermi level may be quite different.", "r²SCAN+rVV10 can give a metal moments that are too large, or that the real one lacks, and can choose the wrong order."], "caution": "The crystal's structure or ground state is in some doubt; see the notes after the results.", "structure": {"cell": {"a": 7.471, "b": 12.942, "c": 7.833, "beta": 108.54}, "sites": [["Ba", "2a", 0, 0, 0], ["Ba", "4g", 0, 0.3363, 0], ["Pa", "4h", 0, 0.1671, 0.5], ["Pu", "2d", 0, 0.5, 0.5], ["As", "4i", 0.2227, 0, 0.7042], ["As", "8j", 0.241, 0.3276, 0.7057]], "relaxed_in": "r²SCAN+rVV10", "starting_structure": "a calculated one from the Alexandria database"}, "values": {"filled_shells": {"Ba 5p": {"electrons_per_atom": 6.0, "centre_eV": -13.74, "lower_mark_eV": -14.1, "upper_mark_eV": -12.9}, "Pa 6d": {"electrons_per_atom": 2.9, "centre_eV": null, "lower_mark_eV": null, "upper_mark_eV": -1.7}, "Pa 5f": {"electrons_per_atom": 1.6, "centre_eV": -1.62, "lower_mark_eV": -3.2, "upper_mark_eV": -0.4}, "Pu 6d": {"electrons_per_atom": 2.2, "centre_eV": null, "lower_mark_eV": null, "upper_mark_eV": -1.3}, "Pu 5f": {"electrons_per_atom": 5.3, "centre_eV": -1.22, "lower_mark_eV": -2.2, "upper_mark_eV": -0.7}, "As 4s": {"electrons_per_atom": 1.5, "centre_eV": -10.3, "lower_mark_eV": -11.1, "upper_mark_eV": -9.4}, "As 4p": {"electrons_per_atom": 4.0, "centre_eV": -2.37, "lower_mark_eV": -3.6, "upper_mark_eV": -1.5}}, "states_at_the_fermi_level_per_eV_per_atom": 0.65, "mean_states_per_eV_per_atom_in_ranges_from_the_fermi_level": {"−1.5 to 0 eV": 0.48, "−0.3 to 0 eV": 0.27, "0 to 0.3 eV": 1.51, "0 to 1.5 eV": 1.78}, "shares_at_the_fermi_level_percent": {"Pa 5f": 48, "Ba 5d": 20, "Pu 5f": 14, "Pa 6d": 9, "Pu 6d": 6, "As 4p": 2, "the rest": 2}, "states_at_the_fermi_level_per_eV_per_atom_of_its_element": {"Ba 5d": 0.51, "Pa 6d": 0.34, "Pa 5f": 1.89, "Pu 6d": 0.46, "Pu 5f": 1.08, "As 4s": 0.001, "As 4p": 0.026}}, "ground_state": {"method": "r²SCAN+rVV10", "program": "our DFT code", "energy_above_hull_meV_per_atom": 3, "magnetic_order": "ferromagnetic", "kind_of_order_is_decided_in_this_method": false}, "notes_on_the_results": {"notes": ["Part of Pa 6d lies far down, among the s bands, which pull its lower mark down to −10.4 eV, and can pull its centre too, which comes out at −3.64 eV, so neither is given as a value.", "Part of Pu 6d lies far down, among the s bands, which pull its lower mark down to −10.5 eV, and can pull its centre too, which comes out at −3.74 eV, so neither is given as a value.", "Within 1.5 eV of the Fermi level the density of states, per eV and atom and averaged over about 0.1 eV, is highest (3.89) at +0.55 eV. It stays above half of that from +0.23 to +0.78 eV. Unaveraged, it is under 0.002, as in a gap or a very light band, from about −0.64 to −0.39 eV.", "The remaining notes are on the crystal's structure and ground state.", "The magnetic order is undecided, since the lowest states are too close to rank with confidence."]}, "run_times": {"this_property": ["Our DFT code, r²SCAN+rVV10 single point with density of states, 2 runs (12 atoms, 180 k-points, 1,089-point k-mesh for the density of states, spin-polarised): 6.1 to 6.8 min each on 16 vCPUs (Intel Xeon).", "Of these, the runs added for the analysis of the shells (methods run: r²SCAN+rVV10) used 1.8 vCPU-hours.", "Of these, the runs added for the analysis of the Fermi level (methods run: r²SCAN+rVV10) used 97 vCPU-minutes.", "A calculation may also rest on runs that weren't added for it."]}}